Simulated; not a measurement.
{"formula": "Ni2RhPt", "space_group": "I-4m2", "property": "Bader charges", "method": {"name": "r²SCAN, with Bader's analysis of the density", "program": "our DFT code", "known_error": "In our tests on over 100 crystals, our DFT code's and VASP's mean charges of an element differed by 0.01 e in the median, and by about 0.3 e at most, in perchlorates, where our DFT code's match a calculation with all the electrons."}, "notes": ["A Bader charge is not an oxidation state: in a salt it's usually smaller, and in an alloy it also counts how the atoms share the space.", "Our own script averages the atoms' charges, and gives any maximum of the density on a bond between two like atoms of a non-metal or metalloid to those atoms.", "Electrons between the atoms, as in an electride, count as an atom's unless the density has a maximum there.", "The values leave out spin–orbit coupling.", "The remaining notes are on the crystal's structure and ground state.", "The magnetic orders were compared without spin–orbit coupling, which is strong on Rh, and can change which is lowest.", "r²SCAN can give a metal moments that are too large, or that the real one lacks, and can choose the wrong order."], "structure": {"cell": {"a": 3.678, "c": 7.558}, "sites": [["Ni", "2a", 0, 0, 0], ["Ni", "2c", 0, 0.5, 0.25], ["Rh", "2b", 0, 0, 0.5], ["Pt", "2d", 0, 0.5, 0.75]], "relaxed_in": "r²SCAN", "starting_structure": "a calculated one from the Alexandria database"}, "values": {"mean_charges_e": {"Ni": 0.29, "Rh": -0.05, "Pt": -0.53}, "mean_basin_volumes_Å3": {"Ni": 10.3, "Rh": 14.1, "Pt": 16.5}}, "ground_state": {"method": "r²SCAN", "program": "our DFT code", "energy_above_hull_meV_per_atom": 20, "magnetic_order": "ferromagnetic"}, "run_times": {"this_property": ["Our DFT code, r²SCAN single point with Bader charges (4 atoms, 3,888 k-points, spin-polarised): 92 s on 4 vCPUs (AMD EPYC)."]}}